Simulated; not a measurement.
{"formula": "Cd2ZnTe2Se", "space_group": "Cmc2_1", "property": "Seebeck coefficient against doping and temperature", "of": {"carriers": "holes"}, "method": {"name": "Boltzmann equation at a constant relaxation time, on r²SCAN's bands with spin–orbit coupling and without rVV10", "program": "The DFT code and BoltzTraP2 26.3.1", "known_error": "In our only tests with gaps over 1 eV in r²SCAN, on three oxides and TiCoSb, whose gaps reach 2.2 eV, it fell short of all 14 measured coefficients, typically by a third."}, "notes": ["BoltzTraP2 interpolated the bands from 122 k-points that symmetry leaves distinct, and misses further points near the edges by about 1 meV.", "Each mass is that of one parabolic band with as many holes and the same conductivity or Seebeck coefficient.", "The values without an axis are for grains of all orientations side by side.", "While one sign of carrier conducts, the coefficient depends on how the relaxation time changes with energy, and not on its length. The second set of values has scattering in proportion to the density of states, which in doped crystals missed measurements by more, nearly always falling short, and sometimes had the wrong sign.", "Doping only moves the Fermi level in the static crystal's bands, which is crude at 10²¹ per cm³. Phonon drag and polarons are left out, and whether the crystal can be so doped or so heated isn't calculated.", "The remaining notes are on the crystal's structure and ground state.", "The gap in r²SCAN+rVV10 is typically 20 to 30% too narrow, by our tests.", "With spin–orbit coupling a gap in r²SCAN+rVV10 is usually too narrow, so it needn't be nearer the real one than the gap without."], "caution": "Some of these results are doubtful; see the notes after them.", "structure": {"cell": {"a": 13.283, "b": 7.594, "c": 7.158}, "sites": [["Cd", "8b", 0.1564, 0.1779, 0], ["Zn", "4a", 0, 0.3558, 0.4768], ["Te", "8b", 0.1562, 0.1794, 0.6063], ["Se", "4a", 0, 0.3562, 0.1321]], "relaxed_in": "r²SCAN+rVV10", "starting_structure": "a calculated one from the Alexandria database"}, "values": {"net_doping_per_cm3": [1e+18, 1e+19, 1e+20, 1e+21], "seebeck_coefficient_microvolt_per_K": {"300 K": [413, 232, 114, 33], "600 K": [558, 364, 193, 63], "900 K": [628, 433, 246, 89]}, "seebeck_coefficient_with_scattering_by_density_of_states_microvolt_per_K": {"300 K": [312, 133, 48, 11], "600 K": [446, 255, 109, 21], "900 K": [497, 332, 160, 34]}, "seebeck_coefficient_by_axis_microvolt_per_K": {"a": {"300 K": [393, 209, 94, 29], "600 K": [529, 336, 172, 54], "900 K": [604, 409, 226, 76]}, "b": {"300 K": [418, 238, 120, 35], "600 K": [565, 371, 199, 64], "900 K": [633, 438, 250, 87]}, "c": {"300 K": [476, 290, 141, 35], "600 K": [600, 403, 216, 70], "900 K": [655, 460, 266, 104]}}, "conductivity_over_relaxation_time_1e18_per_ohm_m_s": {"300 K": [0.049, 0.45, 3.3, 28], "600 K": [0.036, 0.35, 3.2, 26], "900 K": [0.032, 0.31, 3.0, 25]}, "conductivity_over_relaxation_time_by_axis_1e18_per_ohm_m_s": {"a": {"300 K": [0.08, 0.71, 4.2, 27], "600 K": [0.048, 0.46, 3.8, 26], "900 K": [0.037, 0.37, 3.3, 23]}, "b": {"300 K": [0.045, 0.41, 3.3, 29], "600 K": [0.035, 0.34, 3.2, 28], "900 K": [0.032, 0.31, 3.0, 26]}, "c": {"300 K": [0.022, 0.23, 2.6, 27], "600 K": [0.025, 0.26, 2.7, 26], "900 K": [0.026, 0.26, 2.7, 25]}}, "undoped_seebeck_coefficient_microvolt_per_K": {"600 K": -754, "900 K": -508}, "undoped_seebeck_coefficient_with_scattering_by_density_of_states_microvolt_per_K": {"600 K": -983, "900 K": -657}, "undoped_seebeck_coefficient_by_axis_microvolt_per_K": {"a": {"600 K": -658, "900 K": -471}, "b": {"600 K": -750, "900 K": -497}, "c": {"600 K": -852, "900 K": -553}}, "undoped_conductivity_over_relaxation_time_1e18_per_ohm_m_s": {"600 K": 3.5e-05, "900 K": 0.003}, "undoped_conductivity_over_relaxation_time_by_axis_1e18_per_ohm_m_s": {"a": {"600 K": 3.6e-05, "900 K": 0.003}, "b": {"600 K": 3.4e-05, "900 K": 0.0029}, "c": {"600 K": 3.6e-05, "900 K": 0.0031}}, "undoped_carriers_of_each_sign_per_cm3": {"600 K": 130000000000000.0, "900 K": 1.2e+16}, "fermi_level_below_the_valence_band_top_eV": {"300 K": [-0.06, 0.01, 0.1, 0.35], "600 K": [-0.19, -0.07, 0.07, 0.34], "900 K": [-0.35, -0.17, 0.02, 0.32]}, "conductivity_mass_in_electron_masses": {"300 K": [0.58, 0.63, 0.85, 1.0], "600 K": [0.78, 0.8, 0.88, 1.1], "900 K": [0.89, 0.9, 0.94, 1.1]}, "seebeck_mass_in_electron_masses": {"300 K": [0.53, 0.58, 0.91, 1.1], "600 K": [0.82, 0.84, 0.97, 1.1], "900 K": [0.96, 0.97, 1.0, 1.1]}, "highest_power_factor_over_relaxation_time_1e10_W_per_m_K2_s": {"300 K": 4.8, "600 K": 14, "900 K": 24}, "doping_at_that_power_factor_per_cm3": {"300 K": 2e+20, "600 K": 3e+20, "900 K": 4e+20}, "seebeck_coefficient_at_that_power_factor_microvolt_per_K": {"300 K": 86, "600 K": 122, "900 K": 147}, "with_a_coefficient_of_at_least_100_microvolt_per_K": {"highest_power_factor_over_relaxation_time_1e10_W_per_m_K2_s": {"300 K": 4.7}, "doping_at_that_power_factor_per_cm3": {"300 K": 1e+20}, "seebeck_coefficient_at_that_power_factor_microvolt_per_K": {"300 K": 101}}, "gap_of_these_bands_eV": 1.16}, "ground_state": {"method": "r²SCAN+rVV10", "program": "dft", "energy_above_hull_meV_per_atom": 30, "magnetic_order": "none"}, "notes_on_the_results": {"notes": ["The bands have a gap of 1.16 eV, against a gap of 1.36 eV without spin–orbit coupling.", "Within 0.3 eV of their top, the valence bands have maxima at Γ (one valley) and at Γ (one valley, 0.10 eV lower).", "The undoped values hang on the gap, and the coefficient above all on the assumption that electrons and holes have the same relaxation time. At 600 and 900 K they hold only for a perfect crystal, since a real one's defects can outnumber so few carriers. At 600 K the coefficient can be tens of μV/K off, since the sums count no state over 18 kT from the Fermi level. At 300 K the gap is too wide for the sums to give them.", "The highest power factor is sought among the dopings of 10¹⁷ to 10²¹ per cm³ that give the coefficient the carriers' own sign, and leave the Fermi level within 0.5 eV of the gap. At 300 K its coefficient is under 100 μV/K in size, so the carriers' own conduction of heat would leave a poor thermoelectric."]}, "run_times": {"this_property": ["r²SCAN single point, 2 runs (12 atoms): 11 s (36 k-points) and 20 s (120 k-points) on 4 vCPUs (AMD EPYC 9R45).", "r²SCAN single point with band energies, 2 runs (12 atoms, 36 k-points): 37 s (bands at 4 k-points) and 43 s (bands at 51 k-points) on 4 vCPUs (Intel Xeon).", "r²SCAN+SOC single point with band energies, 4 runs (12 atoms, 36 k-points): from 31 s (bands at 31 k-points) to 54 s (bands at 54 k-points) on 16 vCPUs, summing to 2.6 min.", "BoltzTraP2, band interpolation and Boltzmann transport (12 atoms, 16 bands, 122 irreducible k-points): 7 s on 4 vCPUs (AMD EPYC).", "BoltzTraP2, band interpolation and search for valleys (12 atoms, 16 bands, 122 irreducible k-points): 6 s on 4 vCPUs (AMD EPYC).", "Together these used 51 vCPU-minutes."]}}